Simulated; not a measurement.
{"material": "amorphous Hf₅₁Si₃₈Al₁₁ oxide", "nominal_atomic_percent": {"Al": 3.74, "Hf": 17.32, "O": 66.04, "Si": 12.9}, "how_its_cells_were_made": "The learned potential PET-MAD-S 1.6 cooled 6 melts of about 101 atoms (starting temperature 4100 to 4500 K) at 91 to 99 K/ps, with its pressure corrected to DFT's, to 45% of their starting temperature, and then to 300 K in a few ps. VASP, in r²SCAN+rVV10 without spin, then relaxed each glass's atoms and volume at 0 K. Springs kept the hot anions from pairing. So fast a quench leaves more disorder than a real glass has, and the composition may really crystallise or unmix.", "cell": "Number 5 of 6. One cell's values scatter about the glass's.", "atoms_in_the_cell": {"Al": 4, "Hf": 17, "O": 66, "Si": 13}, "structure": {"method": "A learned potential's quench, last relaxed in r²SCAN+rVV10 by our DFT code.", "cubic_cell_side_angstrom": 10.899, "positions_angstrom": {"Al": [[4.2, 10.38, 9.44], [0.43, 9.36, 0.57], [6.14, 4.23, 5.11], [1.2, 0.64, 8.96]], "Hf": [[6.79, 9.1, 3.74], [6.31, 1.15, 3.1], [8.59, 6.4, 3.93], [3.35, 10.56, 2.01], [4.6, 7.84, 0.29], [2.91, 10.67, 6.16], [0.58, 3.65, 8.33], [3.37, 3.04, 1.45], [9.07, 2.74, 4.76], [3.6, 8.19, 4.08], [4.28, 4.52, 8.13], [5.21, 8.21, 7.24], [8.02, 2.57, 0.71], [0.58, 1.49, 0.78], [8.73, 7.58, 0.81], [8.6, 8.18, 6.84], [10.77, 4.54, 2.11]], "O": [[6.7, 0.04, 5.0], [7.78, 9.38, 0.42], [0.89, 5.55, 0.76], [3.78, 6.17, 4.36], [5.52, 2.64, 4.57], [4.02, 1.49, 3.0], [7.96, 10.57, 2.84], [5.16, 3.76, 2.02], [3.2, 10.19, 4.21], [9.77, 7.36, 8.19], [8.0, 2.3, 3.24], [0.92, 2.25, 9.83], [5.57, 0.49, 9.52], [8.11, 8.2, 4.91], [1.47, 7.77, 8.5], [10.03, 3.15, 0.92], [7.81, 6.68, 10.25], [6.86, 7.13, 7.8], [5.4, 10.2, 2.7], [2.35, 3.9, 7.74], [7.0, 9.42, 7.19], [5.52, 5.6, 9.43], [9.38, 0.79, 0.93], [8.35, 5.98, 6.04], [3.73, 8.34, 2.12], [3.24, 1.68, 5.68], [6.89, 1.24, 7.39], [7.92, 4.81, 8.39], [6.49, 1.46, 1.21], [1.65, 7.93, 4.04], [1.47, 6.42, 6.25], [2.77, 0.02, 8.44], [10.08, 1.15, 5.23], [9.51, 9.96, 6.86], [10.76, 7.83, 10.59], [7.6, 2.29, 9.72], [3.76, 6.57, 7.7], [3.0, 6.87, 10.71], [1.22, 5.4, 3.83], [7.58, 7.64, 2.54], [9.9, 9.21, 1.62], [6.69, 5.19, 3.66], [9.96, 3.86, 6.89], [4.86, 10.37, 6.88], [1.02, 10.31, 6.04], [1.37, 2.97, 2.03], [3.12, 8.53, 6.45], [2.81, 1.3, 0.7], [0.31, 5.43, 9.12], [7.64, 3.6, 5.92], [5.16, 4.7, 6.42], [5.41, 8.28, 5.07], [0.18, 1.22, 7.65], [1.33, 10.38, 1.74], [5.22, 2.89, 8.63], [4.79, 8.67, 9.16], [0.52, 10.64, 10.27], [3.12, 3.63, 3.93], [9.62, 6.24, 2.12], [7.5, 4.45, 1.21], [3.04, 5.24, 1.99], [10.25, 7.05, 4.84], [5.57, 6.37, 1.35], [3.86, 9.82, 0.19], [9.7, 4.37, 3.89], [3.06, 4.18, 10.66]], "Si": [[0.88, 6.76, 4.77], [6.32, 1.74, 8.87], [8.67, 10.31, 1.41], [2.84, 5.18, 3.6], [2.44, 5.52, 0.45], [6.43, 10.83, 6.6], [8.52, 4.64, 6.92], [0.13, 7.06, 9.13], [3.92, 2.34, 4.43], [7.01, 6.02, 9.02], [2.38, 7.29, 7.26], [10.57, 0.19, 6.44], [6.19, 5.01, 2.0]]}}, "density": {"method": "The volume that VASP's r²SCAN+rVV10 gave after the learned potential's quench.", "known_error": "It was 4% from the measured density (root mean square) in 45 oxide glasses and dense films.", "g_per_cm3": 5.85}, "thermal_conductivity": {"method": "Calculated by the harmonic theory of Allen and Feldman, in r²SCAN+rVV10 without spin, by our plane-wave PAW DFT code. That relaxed the cell's atoms again at its volume, to 0.003 eV/Å, and found its force constants by perturbation theory, at 500 eV and Γ. They were interpolated to 4×4×4 wavevectors, with the long-ranged forces of the Born charges. A mode's diffusivity sums its couplings to the others by the heat flux, and we gave that sum's delta function a Gaussian's standard deviation of 1.3 meV, which is four spacings of the lower half of the modes. The modes have Bose–Einstein statistics, and the structure is frozen at every temperature. Anharmonicity, the long free paths of sound waves, any electrons' heat and a film's interfaces are left out.", "known_error": "It usually reads low, and it failed its check on films. For about 55 bulk oxide glasses at room temperature, it gave a median 0.8 of the measured value, and 0.65 to 1.1 for eight in ten. About a quarter of those were measured as diffusivities, which we multiplied by our own heat capacities. For 19 oxide and nitride films the median was 0.8 too, but that range was 0.5 to 1.6, and it predicted the changes between one laboratory's films no better than assuming none. In–Zn and In–Ga–Zn oxides read 0.45 to 0.75, and no oxide of Hf or Zr could be checked. Other temperatures are nearly unchecked, and the cold values can be much lower still, as Si₃N₄'s was at 100 K.", "at_300_k_w_per_m_k": 0.636, "along_x_y_and_z_at_300_k_w_per_m_k": [0.662, 0.643, 0.601], "by_temperature_w_per_m_k": {"100 K": 0.332, "150 K": 0.445, "200 K": 0.528, "250 K": 0.589, "300 K": 0.636, "400 K": 0.698, "500 K": 0.737, "600 K": 0.761}}, "dielectric_response": {"method": "Perturbation theory in r²SCAN+rVV10 by our DFT code, on a shifted 2×2×2 mesh, with the ions' part from the harmonic modes at Γ. One soft mode can dominate that part in a cell.", "known_error": "These weren't themselves checked against measurements. In 356 oxide cells both constants were a median 2% above those of a method in VASP, whose static constant erred by about 25% against measured oxides. That one was 1.6 to 1.8 times too high for five of nine films with much La or Zr, and only 0.4 to 0.6 of the four highest measured constants, those of Nb₂O₅, SrTa₂O₆, LaLuO₃ and a bismuth borate.", "electronic_dielectric_constant": 3.26, "static_dielectric_constant": 9.97, "mean_born_charges_e": {"Al": 2.86, "Hf": 4.69, "O": -2.07, "Si": 3.49}}, "run_times": ["r²SCAN+rVV10 relaxation, perturbation theory with a field and Allen–Feldman sums in our DFT code (100 atoms): 693 s on 16 vCPUs (AMD EPYC)."]}